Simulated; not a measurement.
{"fragment": "Si2Cl6", "formula": "Si2Cl6", "covered_by": "N(CH3)2*, 5 in the cell, or 3.3 a nm²", "face": "NbSi₂(10-12)", "about": "Part of a network of reactions for the thermal atomic layer deposition of NbSi2 on itself. The slab was cut from the crystal at rev-vdW-DF2's lattice (a = 4.810, c = 6.607 Å), and is 7.6 Å thick, with its lowest 52% of atoms held and Si outermost. In rev-vdW-DF2 it had the lowest surface energy, by only 1 to 3%, of 24 endings of 6 low-index faces that aren't polar, each in its smallest cell, at chemical potentials midway between those of the film's equilibria with its two neighbouring solids. In rev-vdW-DF2's tests of this slab with Cl, CO and an adatom, a finer k-mesh than the energies' moved an energy of adsorption by up to 0.006 eV (0.5%), a wider cell (where the site was the same) by 0.01 eV (1.0%), and more held layers by 0.03 eV (2.5%), where the percentages are of those energies' mean size.", "method": "Plane-wave PAW DFT in our DFT code. rev-vdW-DF2 made the structures and vibrations, from starts that learned potentials proposed, and r²SCAN+rVV10, optB88-vdW and RPBE are single points on those structures. optB88-vdW is close kin to rev-vdW-DF2, so their agreement shows little. RPBE has no dispersion, so it binds large fragments too weakly, to the slab and to each other. A star marks what is adsorbed. Energies are electronic, with no zero-point energy unless they say so. PET-MAD ran with D3 dispersion. The slab is Nb27Si60, with its lowest 45 atoms held, in a cell of 1.53 nm² by 30 Å, with a dipole correction. Its k-mesh is 2×2 shifted for structures and 3×3 shifted for energies, which are extrapolated from a Gaussian smearing of 0.2 eV. Each energy had a search for lower electronic states. rev-vdW-DF2's also tested for a magnet, and the other methods have spin only where it found one. In a bond or a structure the slab's atoms are marked (s) and the layer's (l), and z is from the slab's highest atom under the layer alone. Atoms count as bonded within 1.22 times the sum of their covalent radii plus 0.1 Å, and hollows of different stacking aren't told apart. Wavenumbers are with the slab held still, so by the reduced mass the stretch of a bond to one of its atoms is too low, by up to about half where that atom is much the lighter. The layer is held still too, so the stretch of a heavy atom's bond to one of its light atoms can be several times too low. The layer's copies are spectators, and whatever the equation names is added to them. Every structure has that same count, which stay whole on the slab but are arranged anew, and its energy is taken against the layer alone, as its own search arranged it, which needn't be the lowest way. What is added can squeeze the spectators into the rest of a small cell, which can cost more than on a wide face at this coverage. Only a metal atom that is added, bare or in a complex, may bond to spectators, and not if one of its ligands is their like. Any other bond to one counts as another species, and so as another step. Whether such a layer would form, or last at a process's temperature, isn't tested here.", "the_layer_alone_in_rev-vdW-DF2": {"copies_by_their_bonds": {"N to 1 Nb and 1 Si": 3, "N to 1 Si": 2}}, "known_errors": ["Against 9 binding energies of H, O and small molecules on Ru, Rh and Ir, derived from measurements, the mean absolute error was 0.33 eV (29% of the mean size) in rev-vdW-DF2, 0.49 (43%) in r²SCAN+rVV10, 0.33 (29%) in optB88-vdW and 0.29 (25%) in RPBE. In rev-vdW-DF2, all of them were too strong. RPBE's error is mostly that of NH₃ and two alkanes, which it binds too weakly or not at all. In rev-vdW-DF2, 7 differences between them of over 0.2 eV (0.61 on average) were 25% off, and 100% had the right sign. So rev-vdW-DF2 missed our pass mark (0.2 eV and 25%, with differences under 50% off and 85% right in sign). Trends between faces are barely tested. No measured case had a halogen, a precursor or a large ligand, or was on Mo or a compound.", "That check is of clean faces. Among spectators only two values were checked, water's binding among O on Ru and CO's barrier to burning among O on Rh (with 0.44 of a layer, against the measured 0.5), and the mean absolute error was 0.18 eV (20% of the mean size) in rev-vdW-DF2, 0.33 (37%) in r²SCAN+rVV10, 0.18 (21%) in optB88-vdW and 0.27 (30%) in RPBE. These are too few for a pass.", "A lower arrangement may exist. A fragment that is no step's reactant has seldom had such a start.", "Of 161 random states and tops on covered faces, a search twice as long from another seed found one lower by over 0.1 eV for 29 (18%), by 1.12 eV at most, and only a higher one for 25. It found one for 1 of the 2 that had none.", "In 14 random cases with no spin in the narrower cells, VASP's r²SCAN+rVV10 gave the saddles' heights over their two ends within 0.008 eV of this program's on average (1.0% of their mean size), and 0.04 eV at worst."], "search": "The learned potential PET-MAD relaxed 56 starts, and then 88 changes to the lowest. The starts brought the free molecule down onto the layer or into a hole in it, or took its poses from the clean face, so a lower form may lie behind a barrier. Some were set aside, as one of the slab's atoms left its site (3 starts); it broke up (2 starts). Another learned potential relaxed the lowest again. DFT relaxed 5 of the proposed structures.", "reaction": "Si2Cl6(g) → Si2Cl6*", "its_energy_eV": {"covered": {"rev-vdW-DF2": -0.6, "r²SCAN+rVV10": -0.62, "optB88-vdW": -0.83, "RPBE": 0.39, "range": "1.22 eV, 200% of their mean size (0.23 eV without RPBE)", "signs": "differ, but only by RPBE's"}, "clean": {"rev-vdW-DF2": -0.52, "r²SCAN+rVV10": -0.54, "optB88-vdW": -0.67, "RPBE": 0.43}}, "rise_from_the_clean_face_eV": {"rev-vdW-DF2": -0.08, "r²SCAN+rVV10": -0.08, "optB88-vdW": -0.16, "RPBE": -0.04, "range": "0.12 eV, of values near zero (0.08 eV without RPBE)", "signs": "agree"}, "entrance": "PET-MAD pressed the molecule through the layer onto the slab and lifted it off in several ways, and DFT relaxed only the highest point of the lowest one or two, with the height of its centre held and springs that keep its bonds from stretching far, which can raise it. A point whose layer then moved by over 0.8 Å is passed over, so the easiest way in may be lower. It lay 5.8 Å from the slab, and at 0.62 eV against the free molecule in rev-vdW-DF2. It was still 1.6 Å above the layer there, so that energy probably comes from bending the molecule or rearranging the layer, which weren't told apart. It may be a real cost of getting ready to bind, or may be the search's. The layer moved by up to 0.3 Å in that relaxation, so a point further in may lie higher.", "in_rev-vdW-DF2": {"bonded": "it lies clear of the slab", "bonded_on_the_clean_face": "no bond to the slab", "bonds_to_the_slab_Å": "none, and the nearest contact is 3.44 Å", "own_bonds_Å": {"Cl1–Si2": 2.06, "Si2–Cl3": 2.04, "Si2–Cl4": 2.05, "Si2–Si5": 2.35, "Si5–Cl6": 2.05, "Si5–Cl7": 2.05, "Si5–Cl8": 2.05}, "bader_charge_e": -0.05, "bader_charges_e": {"Cl1": -0.72, "Si2": 2.16, "Cl3": -0.73, "Cl4": -0.72, "Si5": 2.12, "Cl6": -0.72, "Cl7": -0.72, "Cl8": -0.72}, "work_function_eV": {"the_layer_alone": 3.5, "with_it": 3.62}, "wavenumbers_cm-1": "16 20 20 24 31 38 46 65 70 115 119 124 164 167 195 199 227 327 430 558 563 570 578 588", "to_the_nearest_spectators_Å": ["Cl3–H(l) 2.86", "Cl8–H(l) 3.04", "Cl8–C(l) 3.57"], "structure_Å": "Cl1 0.00 0.00 5.06; Si2 -1.99 0.15 4.56; Cl3 -2.20 -0.11 2.55; Cl4 -3.04 -1.29 5.58; Si5 -2.76 2.28 5.19; Cl6 -2.00 2.80 7.02; Cl7 -4.81 2.26 5.29; Cl8 -2.16 3.64 3.78; H(l) -5.03 0.27 2.72; H(l) -0.21 2.32 1.85; C(l) -2.71 6.64 1.92"}, "doubts": ["Some of these results are doubtful; see the notes after them."], "notes_on_the_results": {"doubts": ["In rev-vdW-DF2 1 of 5 starts of Si2Cl6* didn't stay as they were. The lowest of those became SiCl2SiCl3* + Cl*, 0.22 eV above the given state, which may be short-lived."]}, "run_times": ["a search for a fragment's layers with the learned potential PET-MAD (195 atoms): 8,173 s on 16 vCPUs (AMD EPYC).", "anneals by molecular dynamics, and relaxations with a learned potential, and not DFT (132 atoms): 112 s on one shared H100.", "relaxations with a learned potential, and not DFT, 2 runs (132 to 140 atoms): 1 to 3 s each on one shared H100.", "rev-vdW-DF2 relaxation of a slab in our DFT code, 10 runs (132 to 140 atoms): 189 to 830 s each on 16 vCPUs (AMD EPYC, Intel Xeon).", "rev-vdW-DF2 single point on a slab in our DFT code, with a search for lower electronic states, 5 runs (132 to 140 atoms): 103 to 1,137 s each on 16 vCPUs (AMD EPYC, Intel Xeon).", "a search for a fragment's poses with the learned potential PET-MAD (95 atoms): 624 s on 16 vCPUs (AMD EPYC).", "a search for a fragment's poses among spectators with the learned potential PET-MAD (140 atoms): 1,308 s on 16 vCPUs (AMD EPYC).", "r²SCAN+rVV10 single point on a slab in our DFT code, with a search for lower electronic states, 3 runs (132 to 140 atoms): 205 to 714 s each on 16 vCPUs (AMD EPYC, Intel Xeon).", "optB88-vdW single point on a slab in our DFT code, with a search for lower electronic states, 3 runs (132 to 140 atoms): 59 to 131 s each on 16 vCPUs (AMD EPYC, Intel Xeon).", "RPBE single point on a slab in our DFT code, with a search for lower electronic states, 3 runs (132 to 140 atoms): 36 to 132 s each on 16 vCPUs (AMD EPYC, Intel Xeon).", "rev-vdW-DF2 force constants of an adsorbate by finite differences in our DFT code, 2 runs (140 atoms): 603 to 1,694 s each on 16 vCPUs (AMD EPYC, Intel Xeon).", "rev-vdW-DF2 relaxation with a molecule's height held in our DFT code, with the learned potential PET-MAD choosing the steps, 2 runs (140 atoms): 136 to 355 s each on 16 vCPUs (AMD EPYC, Intel Xeon)."]}